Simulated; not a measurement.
{"formula": "LiYbF4", "space_group": "I4_1/a", "property": "lattice thermal conductivity", "of": {"temperature_K": 600}, "method": {"name": "the phonons' Boltzmann equation with three-phonon, four-phonon and isotope scattering but none by spins, and wave-like tunnelling between branches, on forces from r²SCAN", "program": "The DFT code, phono3py 4.13 and FourPhonon 1.3, with our own scripts for the force constants", "known_error": "In our test of r²SCAN near 300 K on 7 crystals with such strongly damped phonons, it was typically a factor of 1.4 from the measured value, and mostly too low. None of those was a metal or a magnet, or held hydrogen."}, "notes": ["The conductivity is a mean over directions, for the perfect lattice as it is at 0 K, whether or not that survives to this temperature.", "The force constants were fitted to the forces in 118 randomly displaced supercells, with Born charges found by perturbation theory with PBEsol+U, on the crystal as relaxed in that, with a U of 5.4 eV on Yb.", "The forces are those of the ferromagnetic state that was calculated, at 0 K. Heat that the spins carry is left out, and so is their scattering of phonons. That scattering would lower the lattice's part, above all where the spins are disordered. In our test at 300 K, MnF₂, MnO and MnTe, and NiO and Fe₂O₃ with a U, came out at 0.7 to 1.4 times their measured conductivities, but Cr₂O₃ at 3.4 times.", "The strongest bonds set the cubic forces' share, which says little of a loosely held atom.", "The carriers' medians are weighted by the heat that each mode carries, and that of the free path needn't be the product of the other two. These medians follow whichever modes still carry the heat, so more scattering can raise them.", "Branches are counted from the lowest at each wavevector.", "The phonons' mesh has 810 wavevectors, and a listed mode's share of the heat is that of all its equivalent wavevectors together. The modes nearest Γ also stand for the longer waves that the mesh misses, so their shares, and those of the lowest frequencies, depend on the mesh.", "Tunnelling between branches is in the conductivity, and is left out of the shares of the heat and of the medians.", "The heat capacity and the diffusivity too are the vibrations' alone.", "Wavevectors q are in the reciprocal axes of the conventional cell.", "The values leave out spin–orbit coupling.", "The remaining notes are on the crystal's structure and ground state.", "r²SCAN binds trivalent Yb too weakly, by about 0.6 eV for each Yb atom beyond its usual error, and divalent YbCl₂ by 0.4, in our tests against measurement. It also puts Yb's filled 4f levels too high, which narrows the gap of a compound of divalent Yb or closes it.", "Beside the open 4f shell of trivalent Ce, Eu or Yb, the gap in r²SCAN usually opens at the 4f levels, and was 4 to 8 times too narrow in our tests on five oxides.", "With spin–orbit coupling a gap in r²SCAN is usually too narrow, so it needn't be nearer the real one than the gap without.", "r²SCAN can choose the wrong magnetic order, or give one to a crystal that really has none."], "caution": "Some of these results are doubtful; see the notes after them.", "structure": {"origin_choice": 2, "cell": {"a": 5.114, "c": 10.562}, "sites": [["Li", "4a", 0, 0.25, 0.125], ["Yb", "4b", 0, 0.25, 0.625], ["F", "16f", 0.1691, 0.0296, 0.7921]], "relaxed_in": "r²SCAN", "starting_structure": "a measured one from the Crystallography Open Database"}, "values": {"conductivity_W_per_m_K": 2.7, "conductivity_by_axis_W_per_m_K": {"a": 2.6, "b": 2.6, "c": 3.0}, "isotopically_pure_conductivity_W_per_m_K": 2.7, "conductivity_in_100_nm_grains_W_per_m_K": 2.2, "conductivity_by_axis_within_one_100_nm_grain_W_per_m_K": {"a": 2.1, "b": 2.1, "c": 2.5}, "frequency_below_which_heat_is_carried_in_100_nm_grains_cm-1": {"50%": 56, "90%": 292}, "percent_of_heat_by_the_lowest_three_branches_in_100_nm_grains": 71, "lattice_thermal_diffusivity_mm2_per_s": 0.8, "isochoric_heat_capacity_MJ_per_m3_K": 3.43, "heat_carriers": {"median_free_path_nm": 17, "median_speed_km_per_s": 2.3, "median_lifetime_ps": 6.0, "percent_of_heat_capacity_that_carries_half_the_heat": 0.66}, "frequency_below_which_heat_is_carried_cm-1": {"50%": 46, "90%": 212}, "percent_of_heat_by_frequency_cm-1": {"0 to 50": 53, "50 to 100": 25, "100 to 150": 8, "150 to 200": 3, "200 to 250": 1, "250 to 300": 2, "300 to 350": 2, "over 350": 5}, "percent_of_heat_by_branch": {"1": 30, "2": 24, "3": 23, "4": 3, "5": 2, "6": 2, "7 to 36": 15}, "modes_that_carry_the_most_heat": [{"branch": 1, "at": "q = (1/9, 0, 0)", "equivalent_wavevectors": 4, "frequency_cm-1": 13, "speed_km_per_s": 2.5, "lifetime_ps": 51, "percent_of_heat": 4.4}, {"branch": 3, "at": "q = (1/9, 0, 0)", "equivalent_wavevectors": 4, "frequency_cm-1": 34, "speed_km_per_s": 4.5, "lifetime_ps": 14, "percent_of_heat": 4.0}, {"branch": 3, "at": "q = (1/9, 0, 1/5)", "equivalent_wavevectors": 8, "frequency_cm-1": 46, "speed_km_per_s": 4.6, "lifetime_ps": 7.8, "percent_of_heat": 3.6}, {"branch": 2, "at": "q = (1/9, 0, 1/5)", "equivalent_wavevectors": 8, "frequency_cm-1": 26, "speed_km_per_s": 2.6, "lifetime_ps": 23, "percent_of_heat": 3.4}, {"branch": 2, "at": "q = (1/9, 0, 0)", "equivalent_wavevectors": 4, "frequency_cm-1": 19, "speed_km_per_s": 2.6, "lifetime_ps": 37, "percent_of_heat": 3.3}, {"branch": 1, "at": "q = (1/9, 0, 1/5)", "equivalent_wavevectors": 8, "frequency_cm-1": 20, "speed_km_per_s": 2.3, "lifetime_ps": 26, "percent_of_heat": 3.0}, {"branch": 3, "at": "q = (0, 0, 1/5)", "equivalent_wavevectors": 2, "frequency_cm-1": 34, "speed_km_per_s": 5.2, "lifetime_ps": 19, "percent_of_heat": 2.9}, {"branch": 1, "at": "q = (1/9, 1/9, 0)", "equivalent_wavevectors": 4, "frequency_cm-1": 25, "speed_km_per_s": 3.0, "lifetime_ps": 24, "percent_of_heat": 2.3}], "heat_capacity_weighted_anharmonic_linewidth_percent_of_frequency": 5.5, "cubic_forces_at_classical_thermal_displacements_percent_of_harmonic": 27, "four_phonon_percent_of_heat_carrying_phonons_scattering": 12, "tunnelling_percent_of_conductivity": 22}, "ground_state": {"method": "r²SCAN", "program": "dft", "energy_above_hull_meV_per_atom": 0, "magnetic_order": "ferromagnetic", "kind_of_order_is_decided_in_this_method": false}, "notes_on_the_results": {"notes": ["The conductivity would be 12% higher without four-phonon scattering, and unchanged in the relaxation-time approximation.", "Our own correction for the longest sound waves, which phono3py's mesh samples poorly, gives 11% of the conductivity.", "The grains' walls are taken to scatter every phonon. The conductivity in grains includes 0.59 W/(m K) of tunnelling, which was calculated again with the walls' scattering added to the modes' widths. The values by axis within one grain include tunnelling.", "Tunnelling isn't calculated again for the mean values without four-phonon scattering and with one isotope of each element, but is held at 0.59 W/(m K).", "By the fitted force constants, the lowest optical mode at Γ is 130 cm⁻¹, moving the atoms mostly perpendicular to c, with 85% of its kinetic energy on Yb and 14% on F; and the lowest mode of the waves that double the cell, at q = (1/2, 0, 1/2), is 53 cm⁻¹, moving the atoms mostly perpendicular to c, with 67% of its kinetic energy on Yb and 31% on F. A mode can be low because its atoms are heavy, so these shares needn't show which atom is held most loosely.", "At 600 K its phonons are strongly damped. Heat then also shifts their frequencies, which is left out, and can change the value by a third or more.", "A separate calculation of its harmonic spectrum, by frozen waves, found no imaginary mode at its own wavevectors.", "The remaining notes are on the crystal's structure and ground state.", "The magnetic order is undecided, since the lowest states are too close to rank with confidence.", "The gap depends on the order: in r²SCAN and on the same k-points, another state, with opposed spins and no net moment, has a gap that is 0.05 eV wider."]}, "run_times": {"this_property": ["Drawing of randomly displaced supercells: 4 s on 4 vCPUs (Intel Xeon).", "r²SCAN single point, 122 runs (spin-polarised): from 18 s (36 atoms, 18 k-points) to 61 s (60 atoms, 16 k-points) on 16 vCPUs (AMD EPYC), summing to 65 min.", "PBEsol+U single point, 5 runs (12 atoms, spin-polarised): from 3 s (36 k-points, light settings) to 20 s (300 k-points) on 4 vCPUs (AMD EPYC), summing to 46 s.", "PBEsol+U search for the lowest filling of the orbitals, 2 runs (12 atoms, 16 k-points, spin-polarised, light settings): 3 to 41 s each on 4 vCPUs (AMD EPYC).", "PBEsol+U relaxation (12 atoms, 75 k-points, spin-polarised, 5 steps): 24 s on 4 vCPUs (AMD EPYC).", "PBEsol+U single point with band energies (12 atoms, 300 k-points, bands at 80 k-points, spin-polarised): 12 s on 16 vCPUs (AMD EPYC).", "PBEsol+U single point with band energies (12 atoms, 300 k-points, bands at 6 k-points, spin-polarised): 13 s on 4 vCPUs (AMD EPYC).", "PBEsol+U DFPT permittivity and Born charges with their ground state (12 atoms, 75 k-points, spin-polarised): 65 s on 16 vCPUs (AMD EPYC).", "phono3py and FourPhonon, phonon Boltzmann transport with three-phonon scattering and randomly sampled four-phonon processes, after a fit of force constants to given forces (12 atoms, 810 three-phonon q-points): 3.5 min on 16 vCPUs (Intel Xeon).", "Together these used 19 vCPU-hours."]}}